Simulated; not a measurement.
{"formula": "Pd8ZnAl2", "space_group": "Immm", "property": "optical response and colour of a metal", "method": {"name": "r²SCAN", "program": "dft", "known_error": "In our tests on 21 metals, its reflectance near 633 nm missed the measured one by 4 percentage points in the median, but by 19 to 28 in copper, TiN and AuAl₂, and in an earlier test by 38 in VN."}, "notes": ["The spectrum is that of independent particles, without local fields or spin–orbit coupling. The free electrons' damping isn't calculated, but taken as 0.1 eV. The transitions between bands are smeared by 0.1 eV, and their lifetimes, which would smooth peaks and dips, are left out.", "A reflectance is a flat surface's at normal incidence, and the colour is that of its mirror reflection in daylight. They and ε are means over polarisations. The film is free-standing and has that mean ε, and the sunlight is AM1.5G. The sphere is far smaller than the wavelength, and a value for a range is a mean over photon energy.", "The lowest plasmon is taken as the first energy at which ε₁ rises through zero with an ε₂ under 2, or under 5 if that zero is sharp."], "values": {"unscreened_plasma_energy_of_free_electrons_eV": 4.42, "least_unscreened_plasma_energy_over_polarisations_eV": 4.03, "polarisation_of_plasmon_and_onset": "along a", "lowest_plasmon_eV": null, "interband_onset_eV": null, "reflectance_percent": {"450 nm": 58, "550 nm": 60, "633 nm": 60, "650 nm": 61}, "permittivity_at_633_nm": {"ε1": -6.1, "ε2": 20}, "interband_ε2": {"0.5 eV": 83, "0.75 eV": 53, "1 eV": 36, "1.25 eV": 27, "1.5 eV": 25, "2 eV": 19, "3 eV": 11, "5 eV": 4.8}, "plasmonic_quality_−ε1/ε2_at_633_nm": 0.3, "colour_CIELAB": {"L*": 82, "a*": -1, "b*": 2, "C*": 2}, "sunlight_absorbed_by_an_opaque_piece_percent": 36, "daylight_through_a_10_nm_film_percent": 23, "width_of_hyperbolic_range_eV": 0.0, "absorption_of_a_small_sphere_in_water_um2_per_um3": {"400 to 700 nm": 17, "700 to 1350 nm": 5.0}, "mean_interband_ε2_from_800_to_2500_nm": 42}, "structure": {"cell": {"a": 4.074, "b": 6.931, "c": 11.532}, "sites": [["Pd", "4g", 0, 0.3099, 0], ["Pd", "4i", 0, 0, 0.143], ["Pd", "8l", 0, 0.2189, 0.3407], ["Zn", "2b", 0, 0.5, 0.5], ["Al", "4j", 0.5, 0, 0.3034]], "relaxed_in": "r²SCAN", "starting_structure": "a calculated one from the Alexandria database"}, "ground_state": {"method": "r²SCAN", "program": "dft", "energy_above_hull_meV_per_atom": 40, "magnetic_order": "none"}, "notes_on_the_results": {"notes": ["The free electrons' plasma energy is 4.42 eV (4.7 along a, 4.4 along b and 4.0 along c). The plasmon is given for light polarised along a, where the crystal conducts best. That polarisation's ε₁ first rises through zero at 6.86 eV, but with an ε₂ of 3.2 that is too damped to count as a plasmon. With such a loss a zero counts only if its width is under a fifth of its energy, and this one's width is 3.18 eV. That polarisation has no plasmon up to 24 eV.", "For light polarised along a, the ε₂ of the transitions between bands is already over 1 at 0.3 eV, the lowest energy that is looked at, so no onset is given.", "At 633 nm, depending on the polarisation, it reflects 55% along a, 61% along b and 64% along c, a contrast of 9 points.", "The absorption of a small sphere of it in water has no strong, clear peak between 0.5 and 5 eV, but rises to 86 μm² per μm³ by 5 eV. The sphere's plasmon needs ε₁ near −3.5 and a small ε₂.", "From 5.75 eV to 6.86 eV, ε₁ is negative for one polarisation and positive for another. But to count as hyperbolic it has to be larger in size than ε₂ in both, and no such range is 0.05 eV wide. Within that stretch it comes nearest at 6.43 eV, where ε is −0.46 + 4.0i along a, 0.31 + 3.9i along b and 0.44 + 4.0i along c."]}, "run_times": {"this_property": ["r²SCAN single point with independent-particle optics (11 atoms, 432 k-points, 173 bands, k·p interpolation between the k-points): 7.5 min on 4 vCPUs (Intel Xeon)."]}}